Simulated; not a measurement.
{"series": "Displacing an atom A, bonded to 4 A, in crystals A of the diamond structure, with the kick's direction fixed (random direction 4, along [−1 −0.52 −0.09], 43° from pointing at a bonded neighbour)", "what_changes": "the crystal", "about": "These values are gathered from the members' own records, and the series may have further members that aren't given here. A pair of members is compared in the methods that have both. The methods disagree on it if two put it in opposite orders, each by more than any stated margin, and it's otherwise too close to tell if one is within that margin. Signs are counted likewise. A percentage is null where the mean size is within the margin. Agreement between methods doesn't show that they're right.", "quantities": [{"quantity": "the threshold displacement energy for any lasting damage, in eV", "methods_and_checks": [{"for": ["C in C", "Ge in Ge"], "about": "Molecular dynamics in r²SCAN, in VASP, from rest, in cells of about 140 to 200 atoms. The damage may be among any of the crystal's elements, and not only the struck one. In tetrahedral semiconductors this method passed its check against measurements. It sets r²SCAN's least threshold for a vacancy and an interstitial, over 10 to 16 directions, against one study's least threshold for each atom, as measured by irradiation with electrons: Si in Si, 10.4 against 12.9 eV (−19%, Loferski and Rappaport, Phys. Rev. 111, 432 (1958)); Ge in Ge, 9.52 against 14.5 eV (−34%, Loferski and Rappaport, Phys. Rev. 111, 432 (1958)); C in diamond, 31.1 against 35 eV (−11%, Phys. Rev. B 14, 3690 (1976)); C in SiC (3C), 18 against 21 eV (−14%, Limoge, C. R. Physique 9, 370 (2008)); As in GaAs, 10.4 against 10 eV (+4%, Barry et al., IEEE Trans. Nucl. Sci. 37, 1726 (1990)); P in InP, 10.4 against 8 eV (+30%, Massarani and Bourgoin, Phys. Rev. B 34, 2470 (1986)); Ga in GaN, 23.7 against 19 eV (+25%, IEEE Trans. Nucl. Sci. (2002)). The median error is 19%, against a pass mark of 25%. Of the 13 pairs whose measured values differ by a factor of 1.5 or more, 11 are in the right order, against a mark of 80%, and the error in their log ratios is 32% of those ratios' size, against a mark of 50%. Our rule for an empty site was changed after InP's first results had been seen. That is 7 of the 14 atoms that were planned, and the rest were left out for their cost and their little use in chips. Indium in InP wasn't among them, as its two measurements disagree (3 to 4 eV, and 6.7), but our 10.4 eV is at least 55% over both, and with 6.7 the pairs' order would just miss its mark. Our damage may be among any element and has to last only a picosecond or less, whereas a measurement is put down to one element, and sees only defects that last far longer."}, {"for": ["Si in Si"], "about": "Molecular dynamics in r²SCAN, in VASP, from rest, in cells of about 140 to 200 atoms. The damage may be among any of the crystal's elements, and not only the struck one. In this crystal it's read from the last, warm frame, with no relaxation, so the thresholds may be too low. In tetrahedral semiconductors this method passed its check against measurements. It sets r²SCAN's least threshold for a vacancy and an interstitial, over 10 to 16 directions, against one study's least threshold for each atom, as measured by irradiation with electrons: Si in Si, 10.4 against 12.9 eV (−19%, Loferski and Rappaport, Phys. Rev. 111, 432 (1958)); Ge in Ge, 9.52 against 14.5 eV (−34%, Loferski and Rappaport, Phys. Rev. 111, 432 (1958)); C in diamond, 31.1 against 35 eV (−11%, Phys. Rev. B 14, 3690 (1976)); C in SiC (3C), 18 against 21 eV (−14%, Limoge, C. R. Physique 9, 370 (2008)); As in GaAs, 10.4 against 10 eV (+4%, Barry et al., IEEE Trans. Nucl. Sci. 37, 1726 (1990)); P in InP, 10.4 against 8 eV (+30%, Massarani and Bourgoin, Phys. Rev. B 34, 2470 (1986)); Ga in GaN, 23.7 against 19 eV (+25%, IEEE Trans. Nucl. Sci. (2002)). The median error is 19%, against a pass mark of 25%. Of the 13 pairs whose measured values differ by a factor of 1.5 or more, 11 are in the right order, against a mark of 80%, and the error in their log ratios is 32% of those ratios' size, against a mark of 50%. Our rule for an empty site was changed after InP's first results had been seen. That is 7 of the 14 atoms that were planned, and the rest were left out for their cost and their little use in chips. Indium in InP wasn't among them, as its two measurements disagree (3 to 4 eV, and 6.7), but our 10.4 eV is at least 55% over both, and with 6.7 the pairs' order would just miss its mark. Our damage may be among any element and has to last only a picosecond or less, whereas a measurement is put down to one element, and sees only defects that last far longer."}], "members": [{"member": "C in C", "r²SCAN": 37.4}, {"member": "Ge in Ge", "r²SCAN": 16.4}, {"member": "Si in Si", "r²SCAN": 34.2}]}, {"quantity": "the threshold displacement energy for a vacancy and an interstitial, in eV", "methods_and_checks": [{"for": ["C in C", "Ge in Ge"], "about": "Molecular dynamics in r²SCAN, in VASP, from rest, in cells of about 140 to 200 atoms. The damage may be among any of the crystal's elements, and not only the struck one. In tetrahedral semiconductors this method passed its check against measurements. It sets r²SCAN's least threshold for a vacancy and an interstitial, over 10 to 16 directions, against one study's least threshold for each atom, as measured by irradiation with electrons: Si in Si, 10.4 against 12.9 eV (−19%, Loferski and Rappaport, Phys. Rev. 111, 432 (1958)); Ge in Ge, 9.52 against 14.5 eV (−34%, Loferski and Rappaport, Phys. Rev. 111, 432 (1958)); C in diamond, 31.1 against 35 eV (−11%, Phys. Rev. B 14, 3690 (1976)); C in SiC (3C), 18 against 21 eV (−14%, Limoge, C. R. Physique 9, 370 (2008)); As in GaAs, 10.4 against 10 eV (+4%, Barry et al., IEEE Trans. Nucl. Sci. 37, 1726 (1990)); P in InP, 10.4 against 8 eV (+30%, Massarani and Bourgoin, Phys. Rev. B 34, 2470 (1986)); Ga in GaN, 23.7 against 19 eV (+25%, IEEE Trans. Nucl. Sci. (2002)). The median error is 19%, against a pass mark of 25%. Of the 13 pairs whose measured values differ by a factor of 1.5 or more, 11 are in the right order, against a mark of 80%, and the error in their log ratios is 32% of those ratios' size, against a mark of 50%. Our rule for an empty site was changed after InP's first results had been seen. That is 7 of the 14 atoms that were planned, and the rest were left out for their cost and their little use in chips. Indium in InP wasn't among them, as its two measurements disagree (3 to 4 eV, and 6.7), but our 10.4 eV is at least 55% over both, and with 6.7 the pairs' order would just miss its mark. Our damage may be among any element and has to last only a picosecond or less, whereas a measurement is put down to one element, and sees only defects that last far longer."}, {"for": ["Si in Si"], "about": "Molecular dynamics in r²SCAN, in VASP, from rest, in cells of about 140 to 200 atoms. The damage may be among any of the crystal's elements, and not only the struck one. In this crystal it's read from the last, warm frame, with no relaxation, so the thresholds may be too low. In tetrahedral semiconductors this method passed its check against measurements. It sets r²SCAN's least threshold for a vacancy and an interstitial, over 10 to 16 directions, against one study's least threshold for each atom, as measured by irradiation with electrons: Si in Si, 10.4 against 12.9 eV (−19%, Loferski and Rappaport, Phys. Rev. 111, 432 (1958)); Ge in Ge, 9.52 against 14.5 eV (−34%, Loferski and Rappaport, Phys. Rev. 111, 432 (1958)); C in diamond, 31.1 against 35 eV (−11%, Phys. Rev. B 14, 3690 (1976)); C in SiC (3C), 18 against 21 eV (−14%, Limoge, C. R. Physique 9, 370 (2008)); As in GaAs, 10.4 against 10 eV (+4%, Barry et al., IEEE Trans. Nucl. Sci. 37, 1726 (1990)); P in InP, 10.4 against 8 eV (+30%, Massarani and Bourgoin, Phys. Rev. B 34, 2470 (1986)); Ga in GaN, 23.7 against 19 eV (+25%, IEEE Trans. Nucl. Sci. (2002)). The median error is 19%, against a pass mark of 25%. Of the 13 pairs whose measured values differ by a factor of 1.5 or more, 11 are in the right order, against a mark of 80%, and the error in their log ratios is 32% of those ratios' size, against a mark of 50%. Our rule for an empty site was changed after InP's first results had been seen. That is 7 of the 14 atoms that were planned, and the rest were left out for their cost and their little use in chips. Indium in InP wasn't among them, as its two measurements disagree (3 to 4 eV, and 6.7), but our 10.4 eV is at least 55% over both, and with 6.7 the pairs' order would just miss its mark. Our damage may be among any element and has to last only a picosecond or less, whereas a measurement is put down to one element, and sees only defects that last far longer."}], "members": [{"member": "C in C", "r²SCAN": 41.0}, {"member": "Ge in Ge", "r²SCAN": 16.4}, {"member": "Si in Si", "r²SCAN": 34.2}]}, {"quantity": "the energy stored in the relaxed damage that the weakest damaging kick leaves, in eV", "methods_and_checks": ["Single points in VASP, without spin, on the damage that r²SCAN's molecular dynamics left, relaxed in r²SCAN. The members' damage may be of different kinds. These energies haven't been checked against measurements."], "members": [{"member": "C in C", "r²SCAN": 11.84, "PBEsol": 11.19, "RPBE": 11.4, "HSE06": 11.79}, {"member": "Ge in Ge", "r²SCAN": 6.12, "PBEsol": 4.57, "RPBE": 4.58, "HSE06": 6.32}], "agreement": {"margin": 0.2, "all methods": {"on_each_member's_sign": {"agree": 2, "disagree": 0}, "on_each_pair's_order": {"agree": 1, "disagree": 0}}, "PBEsol against r²SCAN": {"on_each_member's_sign": {"agree": 2, "disagree": 0}, "on_each_pair's_order": {"agree": 1, "disagree": 0}, "mean_difference": -1.1, "mean_absolute_difference_as_percent_of_the_mean_size": 12.2, "mean_absolute_difference_in_changes_between_members_as_percent_of_their_mean_size": 15.7}, "RPBE against r²SCAN": {"on_each_member's_sign": {"agree": 2, "disagree": 0}, "on_each_pair's_order": {"agree": 1, "disagree": 0}, "mean_difference": -0.99, "mean_absolute_difference_as_percent_of_the_mean_size": 11.0, "mean_absolute_difference_in_changes_between_members_as_percent_of_their_mean_size": 19.2}, "HSE06 against r²SCAN": {"on_each_member's_sign": {"agree": 2, "disagree": 0}, "on_each_pair's_order": {"agree": 1, "disagree": 0}, "mean_difference": 0.075, "mean_absolute_difference_as_percent_of_the_mean_size": 1.4, "mean_absolute_difference_in_changes_between_members_as_percent_of_their_mean_size": 4.4}}}]}